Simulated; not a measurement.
{"formula": "Ba2SnS4", "space_group": "Ama2", "property": "surface energy and band edges", "of": {"face": "(1 0 0)", "termination": "half a plane of Ba, with S at 0.61 Å beneath it as cut"}, "method": {"name": "r²SCAN+rVV10 on a slab, with HSE06 for the band edges that are marked so", "program": "dft", "known_error": "In our tests on ten faces, ionisation energies were on average 0.4 eV off in HSE06 and 0.8 in r²SCAN, and up to 1.1 and 1.7 too low (MgO), and seven faces' affinities 0.3 and 0.4 eV off on average, and up to 0.9 and 1.2; the surface energy is untested."}, "notes": ["The band edges are the crystal's own, and leave out the face's states in the gap.", "The cut leaves half of one plane on each side, and a face that ends in a whole plane can have very different values.", "The cut breaks 14.8 Ba–S (3.03 to 3.57 Å) bonds per nm², for the two new faces together.", "The slab is bare and stoichiometric. A learned potential (PET-OMat) chose its cut and starting positions, from which r²SCAN+rVV10 relaxed it, with its middle held. A reconstruction may have been missed.", "The values leave out spin–orbit coupling.", "The remaining notes are on the crystal's structure and ground state.", "The gap in r²SCAN+rVV10 is typically 20 to 30% too narrow, by our tests."], "caution": "The crystal's structure or ground state is in some doubt; see the notes after the results.", "values": {"surface_energy_J_per_m2": 0.54, "ionisation_energy_eV": 4.96, "electron_affinity_eV": 1.99, "ionisation_energy_hse06_eV": 5.32, "electron_affinity_hse06_eV": 1.76, "gap_at_face_eV": 2.74, "filled_surface_states_above_valence_top_eV": 0.22, "tensile_surface_stress_averaged_over_directions_N_per_m": 0.1, "outer_atoms_move_out_from_slab_middle_A": {"Ba": -0.28}}, "structure": {"cell": {"a": 10.34, "b": 10.694, "c": 7.582}, "sites": [["Ba", "4a", 0, 0, 0], ["Ba", "4b", 0.25, 0.1885, 0.4589], ["Sn", "4b", 0.25, 0.2795, 0.9715], ["S", "4b", 0.25, 0.0791, 0.8226], ["S", "4b", 0.25, 0.4335, 0.7413], ["S", "8c", 0.0591, 0.2819, 0.1529]], "relaxed_in": "r²SCAN+rVV10", "starting_structure": "a calculated one from the Open Quantum Materials Database", "slab": {"atoms": 84, "thickness_A": 31.0, "surface_cell": {"a": 7.58, "b": 10.69, "gamma": 90.0}}}, "ground_state": {"method": "r²SCAN+rVV10", "program": "dft", "energy_above_hull_meV_per_atom": 13, "magnetic_order": "none"}, "notes_on_the_results": {"notes": ["The remaining notes are on the crystal's structure and ground state.", "The crystal lies 13 meV per atom above another structure of this formula, one from the Materials Project in space group P2_1/c."]}, "run_times": {"this_property": ["The learned potential PET-OMat, first guess at the structure, which DFT may not use (14 atoms): 10 s on 4 vCPUs (AMD EPYC).", "The learned potential PET-OMat, screening and relaxations of candidate slabs, 3 runs (at most 128 atoms): from 78 s (1 face) to 9.9 min (13 faces) on 16 vCPUs, summing to 13 min.", "r²SCAN+rVV10 relaxation in a fixed cell, 6 runs (6 k-points, cell with vacuum): from 37 s (28 atoms, 6 steps) to 2.1 min (70 atoms, 5 steps) on 16 vCPUs, summing to 7.0 min.", "r²SCAN+rVV10 single point, 8 runs (cell with vacuum): from 9 s (28 atoms, 6 k-points) to 91 s (84 atoms, 6 k-points) on 16 vCPUs, summing to 4.5 min.", "r²SCAN+rVV10 single point, 4 runs: from 23 s (14 atoms, 30 k-points) to 55 s (28 atoms, 4 k-points, cell with vacuum) on 4 vCPUs (Intel Xeon), summing to 2.5 min.", "r²SCAN+rVV10 single point with band energies, 3 runs (6 k-points, cell with vacuum): from 1.8 min (42 atoms, bands at 17 k-points) to 6.0 min (70 atoms, bands at 14 k-points) on 16 vCPUs (Intel Xeon), summing to 12 min.", "r²SCAN+rVV10 single point with band energies, 2 runs (14 atoms, bands at 1 k-point): 14 s (18 k-points) and 16 s (32 k-points) on 4 vCPUs (Intel Xeon).", "HSE06 single point, 4 runs: from 16 s (14 atoms, 32 k-points) to 7.8 min (56 atoms, 4 k-points, cell with vacuum) on 16 vCPUs, summing to 11 min.", "Together these used 13 vCPU-hours.", "These runs were for 3 cuts of its faces together."]}}